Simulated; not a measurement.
{"formula": "V4FeRu3", "space_group": "Pmmm", "property": "Bader charges", "method": {"name": "r²SCAN, with Bader's analysis of the density", "program": "our DFT code", "known_error": "In our tests on over 100 crystals, our DFT code's and VASP's mean charges of an element differed by 0.01 e in the median, and by about 0.3 e at most, in perchlorates, where our DFT code's match a calculation with all the electrons."}, "notes": ["Sites are numbered by element in the order of the structure's list, and are given only where an element's atoms differ by 0.05 e or more.", "A Bader charge is not an oxidation state: in a salt it's usually smaller, and in an alloy it also counts how the atoms share the space.", "Our own script averages the atoms' charges, and gives any maximum of the density on a bond between two like atoms of a non-metal or metalloid to those atoms.", "Electrons between the atoms, as in an electride, count as an atom's unless the density has a maximum there.", "The remaining notes are on the crystal's structure and ground state.", "r²SCAN puts the magnetic metals Cr, Fe and Co too low in energy beside many of their compounds, so one that has been made can seem unstable, most of all where that element is among its competing phases.", "r²SCAN can give a metal moments that are too large, or that the real one lacks, and can choose the wrong order."], "structure": {"cell": {"a": 2.972, "b": 4.218, "c": 8.399}, "sites": [["V", "1a", 0, 0, 0], ["V", "1c", 0, 0, 0.5], ["V", "2r", 0, 0.5, 0.2416], ["Fe", "1f", 0.5, 0.5, 0], ["Ru", "1h", 0.5, 0.5, 0.5], ["Ru", "2s", 0.5, 0, 0.2487]], "relaxed_in": "r²SCAN", "starting_structure": "a calculated one from the Alexandria database"}, "values": {"mean_charges_e": {"V": 1.02, "Fe": -0.48, "Ru": -1.21}, "charges_of_unlike_sites_e": {"V1": 0.95, "V2": 1.12, "V3": 1.02, "Ru1": -1.09, "Ru2": -1.26}, "mean_basin_volumes_Å3": {"V": 9.6, "Fe": 13.3, "Ru": 17.8}}, "ground_state": {"method": "r²SCAN", "program": "our DFT code", "energy_above_hull_meV_per_atom": 57, "magnetic_order": "ferrimagnetic"}, "run_times": {"this_property": ["Our DFT code, r²SCAN single point with Bader charges (8 atoms, 1,008 k-points, spin-polarised): 51 s on 16 vCPUs (AMD EPYC)."]}}